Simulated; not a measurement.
{"formula": "Ho2Ti2O7", "space_group": "Fd-3m", "property": "electronic permittivity and Born charges", "method": {"name": "HSE06 perturbation theory, with the ions held, on the structure from r²SCAN", "program": "our DFT code", "known_error": "In our tests of HSE06 on 19 crystals without moments, the electronic permittivity was typically 2% from the measured one, and at worst 35% too low, but no tested crystal had 4f in the core."}, "notes": ["The indices and the reflectance, at normal incidence, hold well below the gap and above the vibrations, and the polarisability is by Clausius and Mossotti's relation.", "Tensors have x along a and y in the plane of a and b, and a Born tensor is that of the atom at its site's listed position, with a row for each direction of the field. An element's sites are numbered in the structure's order.", "The structure's stability wasn't tested in HSE06.", "The remaining notes are on the crystal's structure and ground state.", "A real form can lie above another if it is made at high pressure or temperature. DFT can also misrank two forms, as r²SCAN puts rutile above anatase, and hcp Co above bcc.", "Ho is calculated as trivalent, with its 4f electrons held in the core, so their moment and levels are left out. Its PAW file is pslibrary's, regenerated with an added f projector that was set by agreement with VASP.", "The gap in r²SCAN is usually too narrow, but the 4f levels that are left out, above all Pr's and Tb's, can really lie inside a wide gap, and make the real one narrower still."], "structure": {"origin_choice": 2, "cell": {"a": 10.054}, "sites": [["Ho", "16c", 0, 0, 0], ["Ti", "16d", 0.5, 0.5, 0.5], ["O", "8a", 0.125, 0.125, 0.125], ["O", "48f", 0.4192, 0.125, 0.125]], "relaxed_in": "r²SCAN", "starting_structure": "a calculated one from the Materials Project"}, "values": {"electronic_permittivity": 4.88, "refractive_index": 2.21, "principal_refractive_indices": [2.21, 2.21, 2.21], "birefringence": 0.0, "reflectance_below_the_gap": 0.142, "electronic_polarisability_Å3_per_formula_unit": 17.1, "electronic_permittivity_tensor": [[4.88, 0, 0], [0, 4.88, 0], [0, 0, 4.88]], "born_charges_e": [{"site": "Ho", "mean": 3.94, "tensor": [[3.94, 0.01, 0.01], [0.01, 3.94, 0.01], [0.01, 0.01, 3.94]]}, {"site": "Ti", "mean": 6.22, "tensor": [[6.22, -0.14, -0.14], [-0.14, 6.22, -0.14], [-0.14, -0.14, 6.22]]}, {"site": "O1", "mean": -2.65}, {"site": "O2", "mean": -2.95, "tensor": [[-2.39, 0, 0], [0, -3.22, -1.39], [0, -1.39, -3.22]]}]}, "ground_state": {"method": "r²SCAN", "program": "our DFT code", "energy_above_hull_meV_per_atom": 14, "magnetic_order_without_4f_moments": "none"}, "notes_on_the_results": {"notes": ["The remaining notes are on the crystal's structure and ground state.", "The crystal lies 14 meV per atom above another structure of this formula, one from the Materials Project in space group P2_1."]}, "run_times": {"this_property": ["Our DFT code, HSE06 single point (22 atoms, 2×2×2 k-mesh): 22 s on 16 vCPUs (AMD EPYC).", "Our DFT code, HSE06 DFPT permittivity and Born charges with their ground state (22 atoms, 2×2×2 k-mesh, 4×4×4 k-mesh for the field's response in a reduced basis, 2×2×2 k-mesh for the exact exchange in that response): 8.4 min on 16 vCPUs (AMD EPYC).", "Together these used 2.3 vCPU-hours."]}}